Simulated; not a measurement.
{"formula": "SiO2", "space_group": "Cmcm", "property": "band gap", "method": {"name": "HSE06, without phonons or spin–orbit coupling, but for the values that name the coupling", "program": "dft"}, "notes": ["The remaining notes are on the crystal's structure and ground state.", "A crystal with this formula and space group has been made, but this one began from another, predicted structure, and needn't have the same arrangement of atoms."], "caution": "The crystal's structure or ground state is in some doubt; see the notes after the results.", "values": {"band_gap_eV": 7.18, "gap_type": "direct", "valence_top_at": "Γ", "conduction_bottom_at": "Γ", "least_direct_gap_eV": 7.18, "band_gap_with_spin_orbit_eV": 7.18}, "measured": ["Measured on SiO2 (hexagonal, P3121): band gap 8.9 eV (direct).", "Measured on SiO2 (phase not stated): band gap 9.0 eV (indirect).", "Measured on SiO2 (P42/mnm): optical gap 8.75 eV (single crystal, 290 K, optical absorption threshold)."], "structure": {"cell": {"a": 9.61, "b": 10.325, "c": 8.999}, "sites": [["Si", "16h", 0.1638, 0.1352, 0.0755], ["O", "8d", 0.25, 0.25, 0], ["O", "8e", 0.2084, 0, 0], ["O", "8f", 0, 0.161, 0.0504], ["O", "8g", 0.1991, 0.1294, 0.25]], "relaxed_in": "r²SCAN", "starting_structure": "a calculated one from the Open Quantum Materials Database"}, "ground_state": {"method": "r²SCAN", "program": "dft", "energy_above_hull_meV_per_atom": 21, "band_gap_eV": 6.18, "magnetic_order": "none"}, "notes_on_the_results": {"notes": ["Spin–orbit coupling doesn't change the gap in r²SCAN on this structure, and so is taken not to change HSE06's.", "The remaining notes are on the crystal's structure and ground state.", "The crystal lies 21 meV per atom above another structure of this formula, a measured one (COD 9005017) in space group P3_221."], "on_the_method": {"known_error": "In our tests on 19 crystals other than halides to which it gave over 6 eV, HSE06 missed the measured gap, mostly an edge of absorption, by 0.65 eV on average, and was usually too narrow."}}, "run_times": {"this_property": ["HSE06 single point with band energies (24 atoms, 3×3×3 k-mesh, bands at 5 k-points): 25 s on 16 vCPUs (Intel Xeon).", "r²SCAN+SOC single point with band energies (24 atoms, 32 k-points, with a search for the band edges over many further k-points): 21 s on 16 vCPUs (Intel Xeon).", "Together these used 12 vCPU-minutes.", "Of these, the runs added for a study of the band edges with spin–orbit coupling (methods run: r²SCAN+SOC) used 5.6 vCPU-minutes.", "A calculation may also rest on runs that weren't added for it."]}}